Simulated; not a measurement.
{"subject": "Diffusion of La in place of Hf, with one Hf vacancy, at charge -5, along the (-101) twin boundary of HfO2 (monoclinic)", "series": ["Vacancies, alone or with a guest, diffusing along the (-101) twin boundary of HfO2 (monoclinic), in which the moving element or its charge changes", "Diffusion of La in place of Hf, with one Hf vacancy, at charge -5, along grain boundaries of HfO2 (monoclinic), in which the boundary changes"], "method": "Plane-wave PAW r²SCAN, at a cutoff of 540 eV, with no spin–orbit coupling, zero-point energy, tunnelling or entropy. The periodic cell has 192 sites and one defect, 8.5 Å from its images. Its size is fixed, as are the atoms at its second boundary, 15.9 Å away. The perfect crystal's cell has 240 sites, and meshes that are about as dense. A learned potential proposed the defect's forms and the hops between them, some of several atoms at once, within about 4.5 Å of the boundary. An optimiser of ours then relaxed on r²SCAN's forces the forms that might be lowest, and the forms and saddles of the lowest routes, aiming at 0.03 eV/Å, on 3 k-points and with a Gaussian smearing of 0.01 eV. Those runs had no spin. For some lesser hop it found only a path that stays under the route's top, and no saddle. Hops in which atoms pass from site to site in a ring round the cell were left out. Each relaxed hop was traced from end to end, in steps that move no atom by more than about 0.7 Å, so a short one may have no points but its ends and its top. No frequencies were calculated. Each energy is a single point on 3 k-points, with a search for lower electronic states, extrapolated from a smearing of 0.01 eV. In the hybrids that search is the program's lighter one. The other methods are such single points on r²SCAN's deciding structures, on 3 k-points, scaled to their own volume of HfO2: HSE06 (510 eV, lengths × 1), DD-PBE0 (510 eV, lengths × 1.001) and PBEsol (510 eV, lengths × 0.9974). Lengths, charges and moments are r²SCAN's. DD-PBE0 is a dielectric-dependent hybrid, whose share of exact exchange, 0.22, is one over r²SCAN's electronic permittivity of the host. The cell's charge is fixed, on a uniform background, with no correction for its images. Levels are means over the k-points, counted from the perfect crystal's valence edge. One with little share near the defect is the host's. The cell's charge bends the bands, and so shifts them by tenths of an eV or more. A route is a chain of hops that carries La on without end, at least partly along the named direction, and its migration barrier is its highest point over that defect's lowest form. A guest and its vacancy or extra atom travel together, within about half the cell's width, so routes on which they part are left out. The perfect crystal's search was also given the hops of a route that a separate search of ours had found. Of the host's atoms only Hf was sent from site to site, so forms and routes with antisites weren't sought, though any that turned up count. They could raise or lower the barrier. Each migration barrier counts from the lowest state in its own cell, so where the boundary binds the mover it can have a higher one than the crystal and still carry more.", "known_errors": "In random cases with a gap, a second search, twice as hard and on another potential, changed the easiest direction's value by 0.14 eV on average (10% of the mean value), and by over 0.1 eV in 2 of 12, and the other direction's by 0.05 eV on average (3% of the mean value), and by over 0.1 eV in 1 of 10. In tests, mostly of metals' grain boundaries, a new search in a cell of about twice the area changed the easiest direction's value by 0.15 eV on average (8% of the mean value), and by over 0.1 eV in 7 of 12, and the other direction's by 0.13 eV on average (6% of the mean value), and by over 0.1 eV in 3 of 11. One ordered boundary or interface at 0 K isn't a real one, which is more disordered and has many routes.", "lab_check": "This sort missed its lab check, of migration barriers in oxides. The mean error of r²SCAN was 2.69 eV for 6 measured activation energies, none in HfO₂ (75% of their size, with all of ours too low). Differences between movers in one oxide were off by 2.33 eV, or 166% of their measured size. A measured one can include the cost of forming the defect, which a migration barrier doesn't.", "clean_boundary": {"method": "r²SCAN", "crystal": "monoclinic", "disorientation_deg": 180.0, "energy_J_m2": 0.742, "excess_volume_A": 0.06, "roomiest_hole_radius_A": 2.21, "roomiest_hole_radius_in_the_bulk_A": 2.03, "repeat_in_coincidence_cells": 1, "found_by": "A search of 1,630 trials on interatomic potentials, ranked by the learned PET-MAD, varied the grains' slide, the boundary's number of atoms and its repeat, at the crystal's composition. r²SCAN relaxed the lowest candidates, and this is the lowest of those that ended soundly, or the simplest that ties with it."}, "gap_of_the_perfect_crystal_eV": {"r²SCAN": 4.59, "HSE06": 5.68, "DD-PBE0": 6.15, "PBEsol": 4.0}, "doubts": ["Some of these results are doubtful; see the notes after them."], "in_the_perfect_crystal": [{"defect": "La in place of Hf, with one Hf vacancy", "searched": {"PET-MAD": {"starts": 73, "forms": 74, "paths": 133}, "r²SCAN": {"forms": 30, "paths": 19, "further_tops_looked_at": 5}}, "forms": [{"form": "A", "La": {"neighbours_A": {"O": [2.19, 2.29, 2.31, 2.46, 2.56, 2.76]}, "next_atom_beyond_those_A": 2.97, "Voronoi_volume_A3": 14.2, "from_the_nearest_Hf_site_A": 0.67, "Bader_charge_e": 2.16}, "emptiest_Hf_site_before_it_was_emptied": {"neighbours_A": {"O": [2.04, 2.05, 2.14, 2.14, 2.16, 2.24, 2.25]}, "next_atom_beyond_those_A": 3.31, "Voronoi_volume_A3": 9.2}, "nearest_atom_to_that_site_now_A": 2.14, "La_to_that_A": 2.68, "host_atoms_well_off_their_sites": 1, "levels": {"r²SCAN": {"highest_filled": {"eV": 0.51, "share_near_the_defect": 0.75}, "lowest_empty": {"eV": 4.63, "share_near_the_defect": 0.01}}, "HSE06": {"highest_filled": {"eV": 0.55, "share_near_the_defect": 0.76}, "lowest_empty": {"eV": 5.73, "share_near_the_defect": 0.01}}}, "over_the_lowest_form_eV": {"r²SCAN": 0.0}}, {"form": "B", "La": {"neighbours_A": {"O": [2.21, 2.27, 2.35, 2.36, 2.49, 2.54, 2.56]}, "next_atom_beyond_those_A": 3.34, "Voronoi_volume_A3": 12.9, "from_the_nearest_Hf_site_A": 0.25, "Bader_charge_e": 2.13}, "emptiest_Hf_site_before_it_was_emptied": {"neighbours_A": {"O": [2.04, 2.05, 2.14, 2.14, 2.16, 2.24, 2.25]}, "next_atom_beyond_those_A": 3.31, "Voronoi_volume_A3": 9.2}, "nearest_atom_to_that_site_now_A": 2.13, "La_to_that_A": 3.21, "levels": {"r²SCAN": {"highest_filled": {"eV": 0.47, "share_near_the_defect": 0.74}, "lowest_empty": {"eV": 4.63, "share_near_the_defect": 0.01}}}, "over_the_lowest_form_eV": {"r²SCAN": 0.73}}, {"form": "C", "La": {"neighbours_A": {"O": [2.26, 2.3, 2.3, 2.36, 2.44, 2.45, 2.51]}, "next_atom_beyond_those_A": 3.26, "Voronoi_volume_A3": 12.5, "from_the_nearest_Hf_site_A": 0.18, "Bader_charge_e": 2.13}, "emptiest_Hf_site_before_it_was_emptied": {"neighbours_A": {"O": [2.04, 2.05, 2.14, 2.14, 2.16, 2.24, 2.25]}, "next_atom_beyond_those_A": 3.31, "Voronoi_volume_A3": 9.2}, "nearest_atom_to_that_site_now_A": 2.17, "La_to_that_A": 3.24, "levels": {"r²SCAN": {"highest_filled": {"eV": 0.53, "share_near_the_defect": 0.72}, "lowest_empty": {"eV": 4.62, "share_near_the_defect": 0.02}}}, "over_the_lowest_form_eV": {"r²SCAN": 0.81}}, {"form": "D", "La": {"neighbours_A": {"O": [2.17, 2.24, 2.37, 2.42, 2.46, 2.48, 2.55]}, "next_atom_beyond_those_A": 3.34, "Voronoi_volume_A3": 12.6, "from_the_nearest_Hf_site_A": 0.2, "Bader_charge_e": 2.1}, "emptiest_Hf_site_before_it_was_emptied": {"neighbours_A": {"O": [2.04, 2.05, 2.14, 2.14, 2.16, 2.24, 2.25]}, "next_atom_beyond_those_A": 3.31, "Voronoi_volume_A3": 9.2}, "nearest_atom_to_that_site_now_A": 2.04, "La_to_that_A": 3.77, "levels": {"r²SCAN": {"highest_filled": {"eV": 0.87, "share_near_the_defect": 0.89}, "lowest_empty": {"eV": 4.63, "share_near_the_defect": 0.01}}}, "over_the_lowest_form_eV": {"r²SCAN": 0.89}}, {"form": "E", "La": {"neighbours_A": {"O": [2.25, 2.28, 2.35, 2.38, 2.5, 2.52, 2.55, 2.57]}, "next_atom_beyond_those_A": 3.39, "Voronoi_volume_A3": 11.9, "from_the_nearest_Hf_site_A": 0.22, "Bader_charge_e": 2.12}, "emptiest_Hf_site_before_it_was_emptied": {"neighbours_A": {"O": [2.04, 2.05, 2.14, 2.14, 2.16, 2.24, 2.25]}, "next_atom_beyond_those_A": 3.31, "Voronoi_volume_A3": 9.2}, "nearest_atom_to_that_site_now_A": 2.09, "La_to_that_A": 3.26, "host_atoms_well_off_their_sites": 2, "levels": {"r²SCAN": {"highest_filled": {"eV": 0.69, "share_near_the_defect": 0.68}, "lowest_empty": {"eV": 4.62, "share_near_the_defect": 0.01}}}, "over_the_lowest_form_eV": {"r²SCAN": 1.74}}], "main_hops": [{"hop": 1, "between_forms": ["B", "C"], "atoms_that_move_A": [["La", 3.03]], "La_at_the_top": {"neighbours_A": {"O": [2.2, 2.23, 2.24]}, "next_atom_beyond_those_A": 2.58, "Voronoi_volume_A3": 14.9, "Bader_charge_e": 2.11}, "levels": {"r²SCAN": {"highest_filled": {"eV": 0.4, "share_near_the_defect": 0.68}, "lowest_empty": {"eV": 4.62, "share_near_the_defect": 0.02}}}, "top_over_its_two_ends_eV": {"r²SCAN": [0.94, 0.86]}, "top_over_the_lowest_form_eV": {"r²SCAN": 1.67}}, {"hop": 2, "between_forms": ["E", "D"], "atoms_that_move_A": [["Hf", 2.62], ["O", 1.3], ["O", 1.08]], "Hf_at_the_top": {"neighbours_A": {"O": [1.92, 1.99, 2.08, 2.12]}, "next_atom_beyond_those_A": 2.44, "Voronoi_volume_A3": 11.3, "Bader_charge_e": 2.69}, "levels": {"r²SCAN": {"highest_filled": {"eV": 0.34, "share_near_the_defect": 0.82}, "lowest_empty": {"eV": 4.63, "share_near_the_defect": 0.04}}, "HSE06": {"highest_filled": {"eV": 0.35, "share_near_the_defect": 0.82}, "lowest_empty": {"eV": 5.73, "share_near_the_defect": 0.04}}}, "top_over_its_two_ends_eV": {"r²SCAN": [1.3, 2.15]}, "top_over_the_lowest_form_eV": {"r²SCAN": 3.04}}], "lowest_route_in_any_direction": {"hops_in_a_repeat": 12, "repeat_A": 5.29, "highest_hop": 2, "migration_barrier_eV": {"r²SCAN": 3.04, "HSE06": 2.99, "DD-PBE0": 2.97, "PBEsol": 2.88}}}], "structures": {"of": "La in place of Hf, with one Hf vacancy, at the boundary, relaxed in r²SCAN", "cell_A": [[5.1817, 6.7285, 0.0], [-5.1817, 6.7285, 0.0], [-0.0167, 0.0, 31.8787]], "boundary_at_z_A": 15.94, "symbols": "O O O O O O O O O O O O O O O O Hf Hf Hf Hf Hf Hf Hf Hf O O O O O O O O O O O O O O O O O O O O O O O O O O O O O O O O O O O O O O O O O O O O O O O O O O O O O O O O O O O O O O O O O O O O O O O O O O O O O O O O O O O O O O O O O O O O O O O O O O O O O O O O O O O O O O O O Hf Hf Hf Hf Hf Hf Hf Hf Hf Hf Hf Hf Hf Hf Hf Hf Hf Hf Hf Hf Hf Hf Hf Hf Hf Hf Hf Hf Hf Hf Hf Hf Hf Hf Hf Hf Hf Hf Hf Hf Hf Hf Hf Hf Hf Hf Hf Hf Hf Hf Hf Hf Hf Hf La", "lowest_form_A": [[1.34, 3.4, 0.32], [1.04, 0.57, 0.55], [3.63, 2.12, 1.24], [3.86, 5.07, 1.89], [1.31, 1.71, 29.99], [1.54, 5.49, 30.64], [4.13, 3.94, 31.33], [3.83, 0.04, 31.56], [1.34, 10.13, 0.32], [1.04, 7.3, 0.55], [3.63, 8.85, 1.24], [3.86, 11.8, 1.89], [1.31, 8.43, 29.99], [1.54, 12.22, 30.64], [4.13, 10.67, 31.33], [3.83, 6.77, 31.56], [0.21, 5.35, 0.28], [2.77, 0.28, 1.68], [2.4, 3.64, 30.2], [4.97, 1.99, 31.6], [0.21, 12.08, 0.28], [2.77, 7.01, 1.68], [2.4, 10.37, 30.2], [4.97, 8.72, 31.6], [1.34, 5.33, 2.06], [1.69, 1.62, 2.81], [4.25, 0.45, 3.13], [3.9, 3.27, 3.81], [1.24, 3.73, 4.05], [0.94, 6.57, 4.76], [3.48, 5.42, 5.08], [3.87, 1.49, 5.79], [1.35, 1.97, 6.03], [1.65, 4.81, 6.74], [4.3, 3.67, 7.01], [3.86, 6.48, 7.78], [1.18, 0.2, 7.98], [0.93, 3.06, 8.68], [3.38, 1.88, 8.89], [3.87, 4.82, 9.74], [1.36, 5.2, 9.98], [1.57, 1.29, 10.63], [4.14, 0.13, 11.05], [4.09, 2.87, 11.31], [1.14, 3.39, 11.88], [0.9, 6.32, 12.46], [3.91, 4.7, 13.18], [3.94, 1.21, 13.79], [1.25, 1.42, 14.16], [0.96, 4.57, 14.61], [4.37, 6.21, 15.49], [3.93, 3.32, 15.96], [1.17, 6.68, 16.53], [1.06, 2.8, 16.65], [3.7, 1.25, 17.38], [3.82, 5.08, 17.96], [1.3, 4.72, 18.21], [1.76, 1.74, 18.98], [4.25, 2.96, 19.27], [3.99, 0.08, 19.95], [1.3, 6.33, 20.19], [0.88, 3.54, 20.95], [3.5, 4.68, 21.2], [3.81, 1.85, 21.92], [1.31, 1.35, 22.16], [1.74, 5.31, 22.94], [4.3, 6.42, 23.13], [3.95, 3.6, 23.89], [1.28, 3.12, 24.11], [0.85, 0.32, 24.9], [3.47, 1.44, 25.1], [3.83, 5.35, 25.84], [1.32, 4.88, 26.08], [1.7, 2.06, 26.82], [4.25, 3.2, 27.09], [3.91, 0.38, 27.82], [1.25, 6.64, 28.07], [0.91, 3.81, 28.74], [3.47, 4.99, 29.05], [3.84, 1.97, 29.8], [1.34, 12.06, 2.06], [1.69, 8.35, 2.81], [4.25, 7.18, 3.14], [3.9, 10.0, 3.81], [1.24, 10.46, 4.05], [0.95, 13.29, 4.75], [3.48, 12.14, 5.07], [3.87, 8.23, 5.8], [1.36, 8.7, 6.03], [1.66, 11.52, 6.74], [4.27, 10.39, 7.03], [3.88, 13.15, 7.77], [1.21, 6.95, 8.01], [0.9, 9.77, 8.71], [3.52, 8.62, 9.08], [3.9, 11.4, 9.77], [1.38, 11.88, 9.94], [1.59, 8.06, 10.67], [4.12, 6.87, 11.29], [3.82, 9.65, 11.79], [1.31, 10.18, 12.09], [1.13, 13.0, 12.54], [3.54, 11.78, 13.12], [3.96, 8.32, 13.91], [1.23, 8.5, 14.05], [1.6, 11.39, 14.78], [3.97, 12.94, 15.6], [3.78, 10.04, 15.82], [1.33, 13.46, 16.56], [1.14, 9.46, 16.54], [3.62, 7.93, 17.3], [3.79, 11.74, 18.03], [1.27, 11.42, 18.17], [1.71, 8.47, 18.95], [4.27, 9.64, 19.25], [3.98, 6.82, 19.94], [1.31, 13.04, 20.18], [0.88, 10.28, 20.94], [3.5, 11.4, 21.2], [3.81, 8.57, 21.92], [1.3, 8.1, 22.15], [1.75, 12.03, 22.94], [4.3, 13.15, 23.13], [3.95, 10.32, 23.89], [1.27, 9.84, 24.12], [0.85, 7.05, 24.9], [3.47, 8.16, 25.1], [3.83, 12.08, 25.84], [1.32, 11.6, 26.09], [1.7, 8.79, 26.82], [4.25, 9.93, 27.09], [3.91, 7.1, 27.82], [1.25, 13.37, 28.07], [0.91, 10.54, 28.74], [3.47, 11.72, 29.05], [3.84, 8.7, 29.8], [2.44, 3.5, 2.29], [4.95, 5.28, 3.74], [0.2, 1.75, 4.27], [2.79, 3.5, 5.72], [2.38, 0.01, 6.27], [4.94, 1.74, 7.71], [0.21, 4.97, 8.26], [2.8, 6.74, 9.77], [2.39, 3.21, 10.28], [4.99, 4.91, 11.69], [0.28, 1.48, 12.32], [4.93, 1.42, 15.64], [0.12, 4.77, 16.26], [2.79, 3.11, 17.65], [2.37, 6.6, 18.19], [4.97, 4.87, 19.69], [0.24, 1.61, 20.23], [2.79, 6.61, 21.66], [2.38, 3.37, 22.23], [4.97, 1.62, 23.66], [0.22, 5.12, 24.2], [2.79, 3.38, 25.64], [2.38, 0.14, 26.19], [4.97, 5.13, 27.64], [0.21, 1.9, 28.16], [2.74, 0.13, 29.64], [2.44, 10.22, 2.29], [4.96, 12.01, 3.74], [0.2, 8.48, 4.27], [2.8, 10.23, 5.72], [2.38, 6.74, 6.28], [4.96, 8.49, 7.71], [0.18, 11.7, 8.24], [2.76, 13.44, 9.69], [2.38, 9.93, 10.27], [4.95, 11.65, 11.68], [0.1, 8.23, 12.24], [2.71, 9.94, 13.72], [2.47, 13.21, 14.18], [5.04, 8.15, 15.7], [0.25, 11.46, 16.27], [2.76, 9.79, 17.65], [2.45, 13.34, 18.18], [4.99, 11.56, 19.71], [0.21, 8.36, 20.23], [2.79, 13.33, 21.66], [2.38, 10.1, 22.23], [4.97, 8.35, 23.66], [0.22, 11.86, 24.2], [2.79, 10.11, 25.64], [2.38, 6.87, 26.19], [4.97, 11.86, 27.64], [0.21, 8.63, 28.16], [2.74, 6.86, 29.64], [2.5, 6.13, 14.1]], "top_of_the_easiest_route_A": [[1.34, 3.4, 0.32], [1.04, 0.57, 0.55], [3.63, 2.12, 1.24], [3.86, 5.07, 1.89], [1.31, 1.71, 29.99], [1.54, 5.49, 30.64], [4.13, 3.94, 31.33], [3.83, 0.04, 31.56], [1.34, 10.13, 0.32], [1.04, 7.3, 0.55], [3.63, 8.85, 1.24], [3.86, 11.8, 1.89], [1.31, 8.43, 29.99], [1.54, 12.22, 30.64], [4.13, 10.67, 31.33], [3.83, 6.77, 31.56], [0.21, 5.35, 0.28], [2.77, 0.28, 1.68], [2.4, 3.64, 30.2], [4.97, 1.99, 31.6], [0.21, 12.08, 0.28], [2.77, 7.01, 1.68], [2.4, 10.37, 30.2], [4.97, 8.72, 31.6], [1.33, 5.34, 2.08], [1.71, 1.63, 2.83], [4.28, 0.45, 3.12], [3.92, 3.28, 3.79], [1.26, 3.74, 4.05], [0.9, 6.57, 4.79], [3.44, 5.44, 5.02], [3.85, 1.53, 5.76], [1.34, 2.0, 6.02], [1.72, 4.81, 6.78], [4.35, 3.71, 6.92], [3.9, 6.51, 7.72], [1.21, 0.26, 7.96], [0.84, 3.07, 8.75], [3.38, 1.98, 8.85], [3.85, 4.76, 9.67], [1.36, 5.24, 9.93], [1.72, 1.33, 10.68], [4.36, 0.23, 10.81], [3.89, 3.0, 11.62], [1.18, 3.47, 11.87], [0.87, 6.34, 12.59], [3.38, 5.17, 12.77], [3.82, 1.28, 13.56], [1.34, 1.71, 13.88], [1.53, 4.53, 14.41], [4.09, 6.28, 15.17], [4.06, 3.58, 15.05], [1.34, 6.46, 15.86], [0.93, 2.82, 16.44], [4.25, 0.97, 17.87], [4.28, 5.36, 17.86], [1.12, 4.84, 18.08], [1.44, 1.02, 18.75], [4.14, 3.19, 19.23], [3.73, -0.19, 19.92], [1.16, 6.16, 20.38], [1.02, 3.43, 20.7], [3.34, 4.75, 20.94], [3.86, 1.78, 21.79], [1.39, 1.45, 22.23], [1.77, 5.22, 22.96], [4.31, 6.36, 23.16], [3.95, 3.56, 23.8], [1.29, 3.1, 24.14], [0.85, 0.28, 24.94], [3.48, 1.42, 25.11], [3.82, 5.31, 25.85], [1.32, 4.84, 26.12], [1.72, 2.06, 26.83], [4.25, 3.18, 27.1], [3.93, 0.36, 27.84], [1.26, 6.62, 28.09], [0.91, 3.8, 28.76], [3.47, 4.98, 29.06], [3.84, 1.97, 29.82], [1.33, 12.07, 2.08], [1.71, 8.35, 2.83], [4.28, 7.18, 3.12], [3.92, 10.01, 3.79], [1.26, 10.47, 4.05], [0.9, 13.3, 4.79], [3.44, 12.17, 5.02], [3.85, 8.26, 5.76], [1.34, 8.73, 6.02], [1.72, 11.54, 6.78], [4.36, 10.44, 6.92], [3.9, 13.23, 7.71], [1.22, 6.98, 7.96], [0.83, 9.8, 8.74], [3.38, 8.71, 8.86], [3.85, 11.49, 9.66], [1.36, 11.97, 9.91], [1.72, 8.07, 10.68], [4.35, 6.97, 10.81], [3.87, 9.79, 11.63], [1.19, 10.23, 11.88], [0.85, 13.07, 12.6], [3.42, 11.98, 12.85], [3.85, 8.12, 13.55], [1.4, 8.47, 13.83], [1.54, 11.36, 14.51], [3.7, 12.96, 15.69], [4.17, 10.25, 14.92], [1.24, 13.46, 16.1], [1.06, 10.0, 16.69], [3.42, 8.38, 16.72], [3.92, 11.46, 17.72], [1.69, 11.6, 18.56], [1.59, 8.28, 18.89], [4.16, 9.53, 19.35], [3.83, 6.93, 19.98], [0.98, 12.95, 20.88], [0.94, 10.08, 20.94], [3.55, 11.28, 21.32], [3.87, 8.55, 22.0], [1.41, 8.03, 22.4], [1.84, 11.92, 23.12], [4.3, 13.12, 23.19], [3.98, 10.28, 23.97], [1.24, 9.8, 24.22], [0.82, 7.01, 24.95], [3.48, 8.13, 25.13], [3.82, 12.06, 25.88], [1.32, 11.58, 26.14], [1.73, 8.77, 26.87], [4.25, 9.91, 27.12], [3.93, 7.08, 27.84], [1.27, 13.36, 28.09], [0.9, 10.54, 28.77], [3.47, 11.71, 29.06], [3.84, 8.7, 29.82], [2.44, 3.5, 2.24], [4.96, 5.27, 3.72], [0.2, 1.77, 4.23], [2.79, 3.52, 5.67], [2.38, 0.04, 6.22], [4.95, 1.78, 7.64], [0.19, 5.01, 8.19], [2.78, 6.77, 9.61], [2.38, 3.27, 10.16], [4.95, 5.04, 11.58], [0.17, 1.53, 12.13], [2.78, 3.26, 13.56], [2.37, 6.47, 14.14], [0.28, 4.66, 16.14], [2.64, 5.55, 18.99], [2.64, 9.66, 17.94], [5.34, 4.78, 19.77], [0.28, 1.47, 20.22], [2.76, 6.66, 21.78], [2.4, 3.34, 22.14], [4.98, 1.58, 23.6], [0.23, 5.09, 24.23], [2.8, 3.35, 25.6], [2.39, 0.13, 26.19], [4.97, 5.11, 27.63], [0.22, 1.9, 28.15], [2.74, 0.13, 29.6], [2.44, 10.23, 2.24], [4.96, 12.0, 3.72], [0.2, 8.5, 4.23], [2.8, 10.25, 5.67], [2.38, 6.76, 6.22], [4.95, 8.51, 7.64], [0.19, 11.75, 8.18], [2.8, 13.5, 9.61], [2.37, 10.01, 10.15], [4.95, 11.76, 11.58], [0.18, 8.25, 12.16], [2.77, 10.05, 13.55], [2.38, 13.24, 14.16], [4.93, 8.28, 15.51], [0.06, 11.65, 16.06], [2.67, 13.24, 17.7], [4.84, 11.44, 19.66], [-0.2, 8.26, 19.72], [2.79, 13.24, 21.73], [2.38, 10.0, 22.31], [5.01, 8.33, 23.69], [0.23, 11.81, 24.24], [2.78, 10.09, 25.66], [2.37, 6.85, 26.18], [4.97, 11.84, 27.63], [0.22, 8.63, 28.15], [2.74, 6.86, 29.6], [5.07, 1.52, 15.81]]}, "notes_on_the_results": {"doubts": ["The migration barrier in the easiest direction may be too high, as a route that might be lower wasn't finished.", "The migration barrier along [-10-1] may be too high, as a route that might be lower wasn't finished."]}, "run_times": ["search for forms and paths on the learned potential PET-MAD, 3 runs (191 to 239 atoms): 3 to 8,586 s each on 16 vCPUs (AMD EPYC, AMD EPYC 9755).", "r²SCAN relaxations of forms, paths and saddles in the DFT code, 73 runs (191 to 239 atoms): 12 to 465 s each on one H100.", "search for forms and paths on the learned potential PET-MAD, 27 runs (191 to 239 atoms): 2 to 13,161 s each on 8 vCPUs (AMD EPYC, AMD EPYC 9755, Intel Xeon).", "r²SCAN single point, with a search for lower electronic states, in the DFT code, 19 runs (191 to 240 atoms): 26 to 38 s each on one H100.", "HSE06 stresses of the perfect crystal, for its lattice, in the DFT code (12 atoms): 42 s on 16 vCPUs (AMD EPYC).", "HSE06 single point, with a search for lower electronic states, in the DFT code, 6 runs (191 to 239 atoms): 79 to 89 s each on one H100.", "r²SCAN electronic permittivity of the perfect crystal (12 atoms): 29 s on 16 vCPUs (AMD EPYC).", "DD-PBE0 stresses of the perfect crystal, for its lattice, in the DFT code (12 atoms): 34 s on 16 vCPUs (AMD EPYC).", "DD-PBE0 single point, with a search for lower electronic states, in the DFT code, 5 runs (191 to 239 atoms): 88 to 94 s each on one H100.", "PBEsol stresses of the perfect crystal, for its lattice, in the DFT code (12 atoms): 10 s on 16 vCPUs (AMD EPYC).", "PBEsol single point, with a search for lower electronic states, in the DFT code, 6 runs (191 to 239 atoms): 17 to 25 s each on one H100.", "HSE06 single point, with a search for lower electronic states, in the DFT code, 2 runs (192 to 240 atoms): 72 to 86 s each on one H200.", "DD-PBE0 single point, with a search for lower electronic states, in the DFT code, 3 runs (192 to 240 atoms): 82 to 99 s each on one H200.", "r²SCAN band edges of the perfect crystal (12 atoms): 5 s on 16 vCPUs (AMD EPYC).", "HSE06 band edges of the perfect crystal (12 atoms): 14 s on 16 vCPUs (AMD EPYC).", "DD-PBE0 band edges of the perfect crystal (12 atoms): 16 s on 16 vCPUs (AMD EPYC).", "PBEsol band edges of the perfect crystal (12 atoms): 4 s on 16 vCPUs (AMD EPYC).", "r²SCAN relaxations of forms, paths and saddles in the DFT code, 49 runs (239 atoms): 110 to 3,281 s each on 16 vCPUs (AMD EPYC).", "r²SCAN single point, with a search for lower electronic states, in the DFT code (239 atoms): 28 s on one H200.", "PBEsol single point, with a search for lower electronic states, in the DFT code, 2 runs (239 to 240 atoms): 17 to 21 s each on one H200."]}